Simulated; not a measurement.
{"formula": "Ag2HgGeS4", "space_group": "I-42m", "property": "point defect", "of": {"defect": "Ag vacancy"}, "method": {"name": "r²SCAN supercell at one k-point, searched from several starting structures in PBEsol, corrected for its size, and set against HSE06's band edges", "program": "VASP 6.6.1, with our DFT code for the band edges and the permittivity, and pydefect 0.10.1 for the correction"}, "notes": ["Charges from +1 to −1 were calculated, in a supercell of 48 atoms whose images lie 10.6 Å apart. There, at one mean-value k-point, away from Γ, VASP relaxed eight defect structures with PBEsol, and then, with r²SCAN, the best at each charge that the defect held. A relaxation stops, often at its first step in the second functional, once it is predicted to gain under 4 meV more in the first or 8 meV in the second, and that gain is counted. One that runs out of steps may have up to 50 meV left. The size correction (after Kumagai and Oba) uses a static permittivity of 10.2 to 15.4 by axis, from our DFT code's perturbation theory with r²SCAN. That functional gives this crystal a direct gap of only 0.55 eV, so the permittivity is a rough one, from a coarse k-mesh that avoids the points of high symmetry.", "The remaining notes are on the crystal's structure and ground state.", "r²SCAN puts Cu's and Ag's filled d levels too high, so such a compound's gap is typically 0.6 to 1.1 eV too narrow, and can close."], "caution": "Some of these results are doubtful; see the notes after them.", "structure": {"cell": {"a": 5.627, "c": 11.701}, "sites": [["Ag", "4d", 0, 0.5, 0.25], ["Hg", "2a", 0, 0, 0], ["Ge", "2b", 0, 0, 0.5], ["S", "8i", 0.2232, 0.2232, 0.3837]], "relaxed_in": "r²SCAN", "starting_structure": "a calculated one from the Alexandria database"}, "values": {"host_band_gap_eV": 1.23, "stable_charges": [1, -1], "further_charges_may_be_stable": true, "transition_levels": [{"charges": "+1/-1", "above_valence_band_eV": 0.1, "below_conduction_band_eV": 1.12}], "formation_energy_with_fermi_level_at_valence_band_top_eV": {"+1": 0.79, "-1": 1.0}, "formation_energy_with_fermi_level_in_mid_gap_eV": 0.38, "growth_for_these_energies": {"favours_the_defect": "most", "chemical_potentials_from_elements_at_0_K_eV": {"Ag": -0.32}, "in_equilibrium_with": ["elemental S", "solid HgS from the Materials Project", "solid Ag₄HgGe₂S₇ from the Materials Project", "solid GeS₂ from the Materials Project"]}, "opposite_growth": {"chemical_potentials_from_elements_at_0_K_eV": {"Ag": -0.01}, "in_equilibrium_with": ["elemental Hg", "solid HgS from the Materials Project", "solid Ag₄HgGe₂S₇ from the Materials Project", "solid Ag₈GeS₆ from the Materials Project"], "adds_to_formation_energy_eV": 0.3}}, "ground_state": {"method": "r²SCAN", "program": "our DFT code", "energy_above_hull_meV_per_atom": 11, "magnetic_order": "none"}, "notes_on_the_results": {"notes": ["Aligned by the mean electrostatic potential, HSE06's valence-band top lies 0.46 eV below r²SCAN's, and its conduction-band bottom 0.23 eV above r²SCAN's, whose gap is 0.54 eV with the supercell's settings. These values leave out spin–orbit coupling, which narrows the ground state's gap by 0.03 eV. Unless it is said below, a deep level stays put while those edges move, so its depth changes by that edge's shift.", "The level (+1/−1) takes more than one electron at once, but there the charge 0 lies 0.06 eV higher by a hydrogen-like estimate, so near that a negative U isn't shown.", "At a charge of −1, its 4 nearest S (at first 2.54 Å away) move about 0.2 Å inwards. At a charge of +1, one S atom nearby moves 1.0 Å, and then has 1 S at 2.06 Å and 1 Ge at 2.40 Å, while one other S atom moves 1.0 Å.", "These energies put the crystal 2 meV per atom above its competing phases of other formulas, which is within the functional's error, so it is taken as level with them, which narrows the chemical potentials' range or fixes them.", "With the Fermi level less than 0.23 eV below the conduction-band bottom its energy is below zero, so it would form until it had pushed the Fermi level back.", "The level (+1/−1) lies inside r²SCAN's own valence band, and would leave the gap if it moved with that edge to HSE06's. The level (+1/−1) lies so near the valence-band top that the charge +1 may not be stable. Only the nearest neighbours are listed, so longer bonds may be left out.", "The remaining notes are on the crystal's structure and ground state.", "The crystal lies 11 meV per atom above another structure of this formula, one from the Materials Project in space group Pc."], "on_the_method": {"known_error": "This sort of defect wasn't checked systematically, but donors' levels deeper than 0.1 eV were 0.4 eV from measured ones on average, and anion vacancies' 0.6 eV; formation energies were 0.5 eV off for Schottky and Frenkel pairs, nearly all in halides, and a like calculation of neutral oxygen vacancies was 0.8 eV off."}}, "run_times": {"this_property": ["Our DFT code, HSE06 single point with band energies (8 atoms, 75 k-points, bands at 3 k-points): 53 s on 16 vCPUs (AMD EPYC).", "Our DFT code, r²SCAN single point with band energies (8 atoms, 5×5×5 k-mesh, bands at 4 k-points): 11 s on 4 vCPUs (AMD EPYC).", "Our DFT code, r²SCAN DFPT permittivity and Born charges with their ground state (8 atoms, 75 k-points): 4.5 min on 4 vCPUs (AMD EPYC).", "Our DFT code, r²SCAN DFPT Γ-point phonons with their ground state (8 atoms, 75 k-points): 8.2 min on 16 vCPUs (AMD EPYC).", "pydefect, finite-size charge corrections, 7 runs: 2 to 3 s each on 4 vCPUs (AMD EPYC), summing to 15 s.", "Its runs, timed or not, include those on the perfect crystal, and any on an element, but not those behind its hull of competing phases."]}}